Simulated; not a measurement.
{"formula": "TaO2Cl", "space_group": "Cmcm", "property": "relaxed structure and formation energy", "method": {"name": "r²SCAN+rVV10", "program": "dft", "known_error": "On layered crystals in our tests, it missed measured formation enthalpies by 0.08 eV per atom and volumes by 1.9% on average. Its competing phases and elements may have used any of our builds. Put on one zero, their energies agreed within 0.13 meV per atom in nine of ten, but about one magnetic run in fifty ended in another state."}, "notes": ["A learned potential took the relaxation's first steps, and DFT finished it. No distortion of lower symmetry was looked for, except any that an order of spins or orbitals brings, so the crystal may be unstable against one.", "The values with spin–orbit coupling rest on a further run, with no atom moved. All the others leave it out.", "The hull is built from a list of measured and predicted phases of these elements, in the same method. Most of those were relaxed by a learned potential and then loosely by DFT, which in a few left the potential's cell as it was.", "In our tests the cohesive energies of 22 transition metals missed by 0.4 eV per atom on average, and a compound carries its elements' errors in proportion.", "A label such as O1 counts that element's sites, in the structure's order.", "The formation energy is relative to bcc Ta, O₂ molecules and Cl₂ molecules.", "Our list of phases has no other structure of this formula, so none was compared.", "The gap in r²SCAN+rVV10 is typically 20 to 30% too narrow, by our tests."], "structure": {"cell": {"a": 3.805, "b": 18.129, "c": 3.657}, "sites": [["Ta", "4c", 0, 0.0792, 0.25], ["O", "4c", 0, 0.5908, 0.25], ["O", "4c", 0, 0.9657, 0.25], ["Cl", "4c", 0, 0.8173, 0.25]], "relaxed_in": "r²SCAN+rVV10", "before_relaxation": {"source": "a calculated one from the Open Quantum Materials Database", "space_group": "Cmcm", "cell": {"a": 3.822, "b": 18.363, "c": 3.679}, "sites": [["Ta", "4c", 0, 0.0791, 0.25], ["O", "4c", 0, 0.5917, 0.25], ["O", "4c", 0, 0.9661, 0.25], ["Cl", "4c", 0, 0.8186, 0.25]]}}, "values": {"formation_energy_eV_per_atom": -2.686, "energy_above_hull_meV_per_atom": 9, "cohesive_energy_eV_per_atom": 6.52, "band_gap_eV": 2.7, "gap_is_direct": true, "least_direct_gap_eV": 2.7, "density_g_per_cm3": 6.54, "volume_Å3_per_atom": 15.77, "magnetic_order": "none", "formation_energy_with_spin_orbit_eV_per_atom": -2.682, "band_gap_with_spin_orbit_eV": 2.68, "least_direct_gap_with_spin_orbit_eV": 2.68, "dimensions_of_bonding": 2, "is_polar": false, "nearest_neighbours_Å": {"Ta–O": 1.91, "Ta–Cl": 2.62}, "neighbours": {"Ta": "5 O (2 at 1.91, 2 at 2.00 and 1 at 2.06 Å) and 2 Cl at 2.62 Å [distorted TaO₅Cl₂ pentagonal bipyramid]", "O1": "2 Ta at 1.91 Å (167° apart)", "O2": "3 Ta (2 at 2.00 and 1 at 2.06 Å)", "Cl": "2 Ta at 2.62 Å (89° apart)"}, "shortest_distances_of_other_pairs_Å": {"Ta–Ta": 3.41}, "lowest_mixture_of_other_formulas": [{"formula": "Ta2O5", "space_group": "C2/c", "share_of_atoms": 0.583, "formation_energy_eV_per_atom": -3.132, "structure_is_by_analogy": true}, {"formula": "TaOCl3", "space_group": "P4_2/mnm", "share_of_atoms": 0.417, "formation_energy_eV_per_atom": -2.084, "structure_is_from": "the Materials Project"}], "energy_above_that_mixture_meV_per_atom": 9}, "notes_on_the_results": {"notes": ["Through its 5 O and 2 Cl, Ta shares edges with 4 Ta, and corners with 2 Ta.", "The strongest bonds, judged by their lengths, form layers, and the shortest contact between those is Cl–Cl at 3.59 Å.", "No moments survive from a start with parallel spins.", "The band gap is direct, at the zone-boundary point k = (0, 1, 0). Here k is in the reciprocal axes of the conventional cell."]}, "run_times": {"relaxation_and_ground_state": ["The learned potential PET-MAD, first guess at the structure, which DFT may not use (8 atoms): 11 s on 4 vCPUs (AMD EPYC).", "r²SCAN+rVV10 single point, 2 runs (8 atoms): 5 s (80 k-points, spin-polarised) and 6 s (60 k-points) on 4 vCPUs (Intel Xeon).", "r²SCAN+rVV10 relaxation (8 atoms, 80 k-points, 8 steps): 11 s on 4 vCPUs (Intel Xeon).", "r²SCAN+rVV10 relaxation (8 atoms, 280 k-points, 2 steps): 5 s on 16 vCPUs (AMD EPYC).", "r²SCAN+rVV10 single point with band energies, 2 runs (8 atoms, 80 k-points): 10 s (bands at 99 k-points) and 10 s (bands at 5 k-points) on 4 vCPUs (Intel Xeon).", "r²SCAN+rVV10+SOC single point with band energies (8 atoms, 60 k-points, bands at 10 k-points): 12 s on 4 vCPUs (Intel Xeon).", "Together these used 5.7 vCPU-minutes."]}}